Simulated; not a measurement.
{"formula": "Zr2Pd", "space_group": "I4/mmm", "property": "shifts of the vibrations at Γ with pressure", "method": {"name": "harmonic modes at Γ, from force constants by perturbation theory in r²SCAN, in cells with 2% less and more volume, with the shape and atoms relaxed", "program": "Our DFT code, with our own scripts for the modes and their slopes", "known_error": "In our only test on a metal, Sb, the slope was nearly twice the measured one, while in 14 insulators without moments, half of 62 measured slopes, all under 10 cm⁻¹ per GPa, were met within 0.4."}, "notes": ["A Grüneisen parameter is −d ln ν/d ln V, and a slope is that times the frequency over the bulk modulus, both at zero pressure and 0 K.", "In our tests, two codes' Grüneisen parameters differed by up to 0.15 for lines above 170 cm⁻¹, and mostly by up to 0.4 for those from 90 to 150, and none under 90 was compared. For a line near 90 cm⁻¹ that pressure softens fast, they were −5.9 and −4.4.", "In our tests on 20 non-magnetic metals in r²SCAN, 1.5 times the k-points along each axis changed the highest line's Grüneisen parameter by 3% or less in 18, and by 10 and 14% in the other two.", "The k-points can move a metal's low modes far: in our tests a denser mesh raised one by half in one metal, and made a large imaginary one real in another."], "caution": "Some of these results are doubtful; see the notes after them.", "structure": {"cell": {"a": 3.333, "c": 10.812}, "sites": [["Zr", "4e", 0, 0, 0.3436], ["Pd", "2a", 0, 0, 0]], "relaxed_in": "r²SCAN", "starting_structure": "a measured one from the Crystallography Open Database"}, "values": {"highest_mode_slope_cm-1_per_GPa": 3.0, "highest_mode_gruneisen_parameter": 1.7, "least_gruneisen_parameter_of_modes_from_50_cm-1": 1.4, "modes": [{"frequency_cm-1": 116, "symmetry": "Eu", "allowed_in": "infrared", "gruneisen_parameter": 2.6, "slope_cm-1_per_GPa": 2.4, "kinetic_energy_and_motion": "Pd 63%, Zr 37%"}, {"frequency_cm-1": 124, "symmetry": "A2u", "allowed_in": "infrared", "gruneisen_parameter": 2.9, "slope_cm-1_per_GPa": 2.8, "kinetic_energy_and_motion": "Pd 63%, Zr 37%"}, {"frequency_cm-1": 169, "symmetry": "Eg", "allowed_in": "Raman", "gruneisen_parameter": 1.4, "slope_cm-1_per_GPa": 1.9, "kinetic_energy_and_motion": "Zr 100%"}, {"frequency_cm-1": 229, "symmetry": "A1g", "allowed_in": "Raman", "gruneisen_parameter": 1.7, "slope_cm-1_per_GPa": 3.0, "kinetic_energy_and_motion": "Zr 100%"}], "bulk_modulus_GPa": 129, "percent_change_of_axes_for_1_percent_of_volume": {"a": 0.27, "c": 0.47}}, "ground_state": {"method": "r²SCAN", "program": "our DFT code", "energy_above_hull_meV_per_atom": 0, "magnetic_order": "none"}, "notes_on_the_results": {"notes": ["If it's really a metal, free electrons largely hide the infrared lines.", "A separate calculation of its harmonic spectrum, by frozen waves, found no imaginary mode at its own wavevectors.", "The remaining notes are on the crystal's structure and ground state.", "Only estimates put some other structures of this formula higher, so one may still be lower. They rest partly on a stored DFT result in VASP's r²SCAN, shifted by a fit to the scale of our DFT code's r²SCAN, and partly on a structure that a learned potential relaxed, and DFT didn't."]}, "run_times": {"this_property": ["Our DFT code, r²SCAN relaxation in a fixed cell, 7 runs (3 atoms, 3,456 k-points): from 7 s (1 step) to 10 s (2 steps) on 16 vCPUs (AMD EPYC), summing to 57 s.", "Our DFT code, r²SCAN DFPT Γ-point phonons with their ground state, 3 runs (3 atoms, 3,456 k-points): 2.2 to 2.4 min each on 16 vCPUs (AMD EPYC), summing to 6.9 min.", "Together these used 2.1 vCPU-hours."]}}